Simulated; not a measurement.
{"formula": "LaMn4Sn6", "space_group": "I-42m", "property": "electric field gradients and quadrupole couplings", "method": {"name": "r²SCAN", "program": "dft", "known_error": "In our tests on 74 crystals, none a known magnet or with a U, 83 quadrupole couplings lay typically 10% from the measured ones, but small ones can be far off, and in four salts with nearly degenerate d orbitals Fe's Mössbauer splittings were mostly 1.6 to 3 times too large."}, "notes": ["The gradients are for atoms at rest. Vzz is the tensor's principal value of largest size. A coupling is the size of eQVzz/h, for the isotope's tabulated quadrupole moment Q (Stone, IAEA, INDC(NDS)-0833, 2021). A site's number counts its element's sites in the structure's order.", "Spin–orbit coupling is left out, which can move the gradients at and beside Sn. In our tests it moved some heavy elements' by next to nothing, and Bi's in Bi₂Se₃ by over half.", "The remaining notes are on the crystal's structure and ground state.", "r²SCAN puts grey tin, the reference for Sn, about 0.1 eV per atom too far below white tin, the metal (against the real difference in Mehl et al., arXiv:2010.07168). So a metal's formation energy can be about 0.1 eV too high for each Sn atom, as our fit to measured intermetallics also finds, with a wide scatter. That changes its energy above the hull only where elemental Sn is a competing phase.", "r²SCAN can give a metal moments that are too large, or that the real one lacks, and can choose the wrong order.", "r²SCAN's large moments on Mn made several metals' volumes over 5% too large in our tests."], "caution": "Some of these results are doubtful; see the notes after them.", "structure": {"cell": {"a": 7.106, "c": 9.76}, "sites": [["La", "2a", 0, 0, 0], ["Mn", "8i", 0.1483, 0.1483, 0.4196], ["Sn", "4c", 0, 0.5, 0], ["Sn", "8i", 0.2017, 0.2017, 0.7024]], "relaxed_in": "r²SCAN", "starting_structure": "a guess, made by putting other elements into a known structure and scaling its cell"}, "values": {"sites": {"La": {"Vzz_1e21_V_per_m2": 6.03, "asymmetry": 0.27, "isotope": "139La", "quadrupole_coupling_size_MHz": 30.1, "highest_NQR_line_MHz": 6.39}, "Mn": {"Vzz_1e21_V_per_m2": -5.19, "asymmetry": 0.81, "isotope": "55Mn", "quadrupole_coupling_size_MHz": 41.4, "highest_NQR_line_MHz": 11.3}, "Sn1": {"Vzz_1e21_V_per_m2": 16.9, "asymmetry": 0.12}, "Sn2": {"Vzz_1e21_V_per_m2": -23.5, "asymmetry": 0.88}}}, "ground_state": {"method": "r²SCAN", "program": "dft", "energy_above_hull_meV_per_atom": 97, "magnetic_order": "antiferromagnetic"}, "notes_on_the_results": {"notes": ["By Löwdin's projections, Mn's d orbitals hold 5.76 electrons, and dxy + dx²−y² − (dxz + dyz)/2 − dz² is −0.15, with z along the axis of Vzz. These counts move charge from anions to cations, so they compare only between sites with like neighbours, and to about 0.03 electron. A positive imbalance makes Vzz more positive, but uneven p orbitals, which aren't counted, often outweigh it.", "At La, Sn1 and Sn2, a coarser mesh of k-points may change the gradient by up to a quarter, or by 0.04 × 10²¹ V/m² where it is small.", "The gradients are those of the magnetic state, whose order, uneven filling of the orbitals or slight distortion can give a site a gradient or an asymmetry that the structure's symmetry forbids. Where it makes a site's atoms differ, the largest is given. Vzz runs from −5.19 to −4.60 at Mn and from −23.5 to +21.0 at Sn2. An NQR line leaves out the hyperfine field of that order, which would split it.", "Where the asymmetry is near 1, Vzz's sign and axis say little.", "The remaining notes are on the crystal's structure and ground state.", "In its magnetic order, a distortion strains the crystal by up to 0.4% and shifts atoms by up to 0.02 Å, which is averaged out in the structure that is given."]}, "run_times": {"this_property": ["r²SCAN single point with electric field gradients, 2 runs (22 atoms, spin-polarised): 3.0 min (192 k-points) and 5.6 min (392 k-points) on 16 vCPUs (AMD EPYC).", "r²SCAN single point (22 atoms, 192 k-points, spin-polarised): 4.8 min on 16 vCPUs (AMD EPYC).", "Together these used 3.6 vCPU-hours."]}}